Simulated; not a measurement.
{"formula": "CuMgP2O7", "space_group": "P-1", "property": "infrared spectrum", "method": {"name": "r²SCAN, from the harmonic vibrations at Γ and the Born charges, with those charges from Berry phases, and with the electronic permittivity in HSE06", "program": "dft", "known_error": "In our tests of r²SCAN on 200 measured infrared and Raman lines of 41 crystals, half of the frequencies were within 1.6% and nine in ten within 7%, soft ones worst, but no intensity was compared with a measurement; none of those tests was on a magnet."}, "notes": ["In our tests HSE06's electronic permittivity was 5% below the measured one in MnO, and 7 to 25% below PBEsol+U's in four oxides.", "By symmetry, the optical modes are 33Ag, seen in Raman spectra alone; and 30Au, seen in infrared spectra alone.", "Only a few kinds of bond are examined in naming a mode's motion, so it may also stretch others.", "The lines are at their harmonic, transverse frequencies. Stability away from Γ wasn't calculated. Intensities are areas, averaged over directions and for a mole of the formula as it's written. A relative one has the largest as 100, and is null where symmetry forbids the line. Only the main shares of the kinetic energy are given.", "The remaining notes are on the crystal's structure and ground state.", "r²SCAN can choose the wrong magnetic order, or give one to a crystal that really has none."], "caution": "The crystal's structure or ground state is in some doubt; see the notes after the results.", "values": {"infrared_active_lines": 30, "strongest_line_cm-1": 1144, "its_intensity_km_per_mol": 1612, "total_intensity_km_per_mol": 8165, "highest_polar_longitudinal_frequency_cm-1": 1266, "lines": [{"frequency_cm-1": 93, "symmetry": "Au", "relative_intensity": 3, "raman_active": false, "kinetic_energy": "Cu 58%, O 32%"}, {"frequency_cm-1": 93, "symmetry": "Ag", "relative_intensity": null, "raman_active": true, "kinetic_energy": "Cu 71%, O 24%"}, {"frequency_cm-1": 110, "symmetry": "Ag", "relative_intensity": null, "raman_active": true, "kinetic_energy": "O 60%, Cu 19%, P 15%"}, {"frequency_cm-1": 123, "symmetry": "Ag", "relative_intensity": null, "raman_active": true, "kinetic_energy": "Cu 45%, O 39%"}, {"frequency_cm-1": 145, "symmetry": "Ag", "relative_intensity": null, "raman_active": true, "kinetic_energy": "O 75%, P 16%", "motion": "bends P₂O₇ groups"}, {"frequency_cm-1": 146, "symmetry": "Au", "relative_intensity": 0, "raman_active": false, "kinetic_energy": "O 60%, Cu 23%"}, {"frequency_cm-1": 159, "symmetry": "Au", "relative_intensity": 0, "raman_active": false, "kinetic_energy": "O 70%", "motion": "bends P₂O₇ groups"}, {"frequency_cm-1": 176, "symmetry": "Ag", "relative_intensity": null, "raman_active": true, "kinetic_energy": "O 61%, Cu 22%, P 16%"}, {"frequency_cm-1": 179, "symmetry": "Au", "relative_intensity": 0, "raman_active": false, "kinetic_energy": "O 79%", "motion": "bends P₂O₇ groups"}, {"frequency_cm-1": 185, "symmetry": "Ag", "relative_intensity": null, "raman_active": true, "kinetic_energy": "O 51%, Cu 29%"}, {"frequency_cm-1": 196, "symmetry": "Ag", "relative_intensity": null, "raman_active": true, "kinetic_energy": "O 48%, Cu 18%, P 17%"}, {"frequency_cm-1": 214, "symmetry": "Au", "relative_intensity": 3, "raman_active": false, "kinetic_energy": "O 63%, Cu 24%"}, {"frequency_cm-1": 216, "symmetry": "Ag", "relative_intensity": null, "raman_active": true, "kinetic_energy": "O 73%", "motion": "turns P₂O₇ groups"}, {"frequency_cm-1": 225, "symmetry": "Au", "relative_intensity": 10, "raman_active": false, "kinetic_energy": "O 59%, Mg 35%"}, {"frequency_cm-1": 243, "symmetry": "Au", "relative_intensity": 12, "raman_active": false, "kinetic_energy": "O 49%, Mg 43%"}, {"frequency_cm-1": 247, "symmetry": "Ag", "relative_intensity": null, "raman_active": true, "kinetic_energy": "O 51%, Mg 29%"}, {"frequency_cm-1": 262, "symmetry": "Ag", "relative_intensity": null, "raman_active": true, "kinetic_energy": "Mg 51%, O 40%"}, {"frequency_cm-1": 270, "symmetry": "Ag", "relative_intensity": null, "raman_active": true, "kinetic_energy": "Mg 42%, O 33%, Cu 17%"}, {"frequency_cm-1": 270, "symmetry": "Au", "relative_intensity": 2, "raman_active": false, "kinetic_energy": "O 69%", "motion": "turns P₂O₇ groups"}, {"frequency_cm-1": 290, "symmetry": "Ag", "relative_intensity": null, "raman_active": true, "kinetic_energy": "O 60%, Mg 19%, P 17%"}, {"frequency_cm-1": 301, "symmetry": "Au", "relative_intensity": 9, "raman_active": false, "kinetic_energy": "O 55%, Cu 35%"}, {"frequency_cm-1": 311, "symmetry": "Au", "relative_intensity": 9, "raman_active": false, "kinetic_energy": "O 61%, Cu 26%"}, {"frequency_cm-1": 328, "symmetry": "Ag", "relative_intensity": null, "raman_active": true, "kinetic_energy": "O 68%, P 16%", "motion": "bends P₂O₇ groups"}, {"frequency_cm-1": 343, "symmetry": "Ag", "relative_intensity": null, "raman_active": true, "kinetic_energy": "O 62%, Mg 29%"}, {"frequency_cm-1": 349, "symmetry": "Au", "relative_intensity": 15, "raman_active": false, "kinetic_energy": "Mg 53%, O 40%"}, {"frequency_cm-1": 352, "symmetry": "Au", "relative_intensity": 3, "raman_active": false, "kinetic_energy": "O 65%"}, {"frequency_cm-1": 363, "symmetry": "Ag", "relative_intensity": null, "raman_active": true, "kinetic_energy": "O 78%", "motion": "bends P₂O₇ groups"}, {"frequency_cm-1": 382, "symmetry": "Ag", "relative_intensity": null, "raman_active": true, "kinetic_energy": "O 73%, Mg 17%", "motion": "bends P₂O₇ groups"}, {"frequency_cm-1": 385, "symmetry": "Au", "relative_intensity": 6, "raman_active": false, "kinetic_energy": "O 74%", "motion": "bends P₂O₇ groups"}, {"frequency_cm-1": 396, "symmetry": "Au", "relative_intensity": 6, "raman_active": false, "kinetic_energy": "O 62%, Mg 27%", "motion": "bends P₂O₇ groups"}, {"frequency_cm-1": 404, "symmetry": "Ag", "relative_intensity": null, "raman_active": true, "kinetic_energy": "O 49%, Mg 40%", "motion": "stretches Mg–O"}, {"frequency_cm-1": 416, "symmetry": "Ag", "relative_intensity": null, "raman_active": true, "kinetic_energy": "O 89%", "motion": "bends P₂O₇ groups"}, {"frequency_cm-1": 425, "symmetry": "Au", "relative_intensity": 4, "raman_active": false, "kinetic_energy": "O 89%", "motion": "bends P₂O₇ groups"}, {"frequency_cm-1": 445, "symmetry": "Au", "relative_intensity": 13, "raman_active": false, "kinetic_energy": "O 63%, Mg 25%", "motion": "stretches Mg–O"}, {"frequency_cm-1": 455, "symmetry": "Ag", "relative_intensity": null, "raman_active": true, "kinetic_energy": "O 79%", "motion": "bends P₂O₇ groups"}, {"frequency_cm-1": 489, "symmetry": "Au", "relative_intensity": 0, "raman_active": false, "kinetic_energy": "O 75%, P 22%", "motion": "bends P₂O₇ groups"}, {"frequency_cm-1": 500, "symmetry": "Ag", "relative_intensity": null, "raman_active": true, "kinetic_energy": "O 92%", "motion": "bends P₂O₇ groups"}, {"frequency_cm-1": 526, "symmetry": "Ag", "relative_intensity": null, "raman_active": true, "kinetic_energy": "O 63%, P 33%", "motion": "bends P₂O₇ groups"}, {"frequency_cm-1": 529, "symmetry": "Au", "relative_intensity": 18, "raman_active": false, "kinetic_energy": "O 72%, P 22%", "motion": "bends P₂O₇ groups"}, {"frequency_cm-1": 543, "symmetry": "Au", "relative_intensity": 3, "raman_active": false, "kinetic_energy": "O 64%, P 29%", "motion": "bends P₂O₇ groups"}, {"frequency_cm-1": 552, "symmetry": "Au", "relative_intensity": 38, "raman_active": false, "kinetic_energy": "O 72%, P 26%", "motion": "bends P₂O₇ groups"}, {"frequency_cm-1": 562, "symmetry": "Ag", "relative_intensity": null, "raman_active": true, "kinetic_energy": "O 76%, P 20%", "motion": "bends P₂O₇ groups"}, {"frequency_cm-1": 574, "symmetry": "Ag", "relative_intensity": null, "raman_active": true, "kinetic_energy": "O 71%, P 24%", "motion": "bends P₂O₇ groups"}, {"frequency_cm-1": 578, "symmetry": "Au", "relative_intensity": 4, "raman_active": false, "kinetic_energy": "O 79%, P 19%", "motion": "bends P₂O₇ groups"}, {"frequency_cm-1": 583, "symmetry": "Ag", "relative_intensity": null, "raman_active": true, "kinetic_energy": "O 71%, P 28%", "motion": "bends P₂O₇ groups"}, {"frequency_cm-1": 602, "symmetry": "Au", "relative_intensity": 6, "raman_active": false, "kinetic_energy": "O 80%, P 19%", "motion": "bends P₂O₇ groups"}, {"frequency_cm-1": 620, "symmetry": "Ag", "relative_intensity": null, "raman_active": true, "kinetic_energy": "O 72%, P 22%", "motion": "bends P₂O₇ groups"}, {"frequency_cm-1": 731, "symmetry": "Au", "relative_intensity": 7, "raman_active": false, "kinetic_energy": "P 55%, O 44%", "motion": "stretches P–O symmetrically"}, {"frequency_cm-1": 734, "symmetry": "Ag", "relative_intensity": null, "raman_active": true, "kinetic_energy": "P 55%, O 44%", "motion": "stretches P–O symmetrically"}, {"frequency_cm-1": 938, "symmetry": "Au", "relative_intensity": 61, "raman_active": false, "kinetic_energy": "O 83%, P 17%", "motion": "stretches P–O"}, {"frequency_cm-1": 941, "symmetry": "Ag", "relative_intensity": null, "raman_active": true, "kinetic_energy": "O 81%, P 19%", "motion": "stretches P–O"}, {"frequency_cm-1": 1023, "symmetry": "Ag", "relative_intensity": null, "raman_active": true, "kinetic_energy": "O 64%, P 36%", "motion": "stretches P–O antisymmetrically"}, {"frequency_cm-1": 1029, "symmetry": "Au", "relative_intensity": 46, "raman_active": false, "kinetic_energy": "O 73%, P 27%", "motion": "stretches P–O"}, {"frequency_cm-1": 1047, "symmetry": "Au", "relative_intensity": 74, "raman_active": false, "kinetic_energy": "O 78%, P 22%", "motion": "stretches P–O antisymmetrically"}, {"frequency_cm-1": 1050, "symmetry": "Ag", "relative_intensity": null, "raman_active": true, "kinetic_energy": "O 76%, P 24%", "motion": "stretches P–O"}, {"frequency_cm-1": 1066, "symmetry": "Au", "relative_intensity": 33, "raman_active": false, "kinetic_energy": "O 82%, P 17%", "motion": "stretches P–O"}, {"frequency_cm-1": 1068, "symmetry": "Ag", "relative_intensity": null, "raman_active": true, "kinetic_energy": "O 90%", "motion": "stretches P–O antisymmetrically"}, {"frequency_cm-1": 1113, "symmetry": "Au", "relative_intensity": 3, "raman_active": false, "kinetic_energy": "O 59%, P 41%", "motion": "stretches P–O antisymmetrically"}, {"frequency_cm-1": 1124, "symmetry": "Ag", "relative_intensity": null, "raman_active": true, "kinetic_energy": "O 66%, P 34%", "motion": "stretches P–O antisymmetrically"}, {"frequency_cm-1": 1144, "symmetry": "Au", "relative_intensity": 100, "raman_active": false, "kinetic_energy": "O 62%, P 38%", "motion": "stretches P–O antisymmetrically"}, {"frequency_cm-1": 1148, "symmetry": "Ag", "relative_intensity": null, "raman_active": true, "kinetic_energy": "O 61%, P 39%", "motion": "stretches P–O antisymmetrically"}, {"frequency_cm-1": 1183, "symmetry": "Ag", "relative_intensity": null, "raman_active": true, "kinetic_energy": "O 59%, P 41%", "motion": "stretches P–O antisymmetrically"}, {"frequency_cm-1": 1190, "symmetry": "Au", "relative_intensity": 16, "raman_active": false, "kinetic_energy": "O 60%, P 39%", "motion": "stretches P–O antisymmetrically"}]}, "structure": {"cell": {"a": 5.335, "b": 6.338, "c": 7.427, "alpha": 81.4, "beta": 88.22, "gamma": 71.82}, "sites": [["Cu", "2i", 0.2262, 0.3403, 0.3194], ["Mg", "2i", 0.1686, 0.8422, 0.8544], ["P", "2i", 0.2703, 0.3026, 0.8781], ["P", "2i", 0.3228, 0.8099, 0.4107], ["O", "2i", 0.1009, 0.1513, 0.9283], ["O", "2i", 0.1024, 0.5485, 0.8217], ["O", "2i", 0.1484, 0.0458, 0.3309], ["O", "2i", 0.2023, 0.6298, 0.3903], ["O", "2i", 0.4046, 0.2282, 0.6928], ["O", "2i", 0.4074, 0.8045, 0.608], ["O", "2i", 0.4751, 0.2805, 0.0197]], "relaxed_in": "r²SCAN", "starting_structure": "a calculated one from the Materials Project"}, "ground_state": {"method": "r²SCAN", "program": "dft", "energy_above_hull_meV_per_atom": 0, "magnetic_order": "antiferromagnetic"}, "notes_on_the_results": {"notes": ["The Born charges, as means over directions and each element's atoms, are 2.14 for Cu, 2.30 for Mg, 3.80 for P and −1.72 for O. A line's dipole needn't follow from the mean Born charges, since their principal values run from 1.55 to 2.49 for Cu and from −3.41 to −1.04 for O.", "The remaining notes are on the crystal's structure and ground state.", "Learned potentials relaxed some other structures of this formula and put them higher, and DFT didn't calculate them, so one may still be lower.", "Without a U, the gap in r²SCAN of a compound with moments on an open d shell can be several times too narrow."]}, "run_times": {"this_property": ["r²SCAN finite-difference Γ-point phonons with their ground state (44 atoms, 40 k-points, spin-polarised): 24 min on 16 vCPUs (AMD EPYC).", "r²SCAN single point with Berry-phase polarisation, 67 runs (44 atoms, 60 k-points, spin-polarised): 48 s to 3.4 min each on 16 vCPUs, summing to 1.7 h.", "HSE06 single point (44 atoms, 12 k-points, spin-polarised): 2.4 min on 16 vCPUs (Intel Xeon).", "HSE06 DFPT permittivity and Born charges with their ground state (44 atoms, 12 k-points, further k-points of its own for the field's response, spin-polarised): 13 min on 32 vCPUs (Intel Xeon).", "Together these used 41 vCPU-hours."]}}